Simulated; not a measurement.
{"material": "amorphous SiO₂/largely crystalline HfO₂ with an oxide layer of Ra", "family": "dipole layers between amorphous silica and largely crystalline hafnia", "design": {"dopant": "Ra", "codopant": null, "share": 50}, "added_cations_1e14_per_cm2": {"Ra": 7.26}, "method": "Learned potentials made this structure. NEP89 quenched the two films, and PET-MAD relaxed them, and then, with every mass set to 25 u, melted the middle of the stack at 5000 K, held it at 3200 K for 4.5 ps, cooled it to 1400 K in 9 ps and then to 100 K, and relaxed it. r²SCAN at 500 eV (PAW, Γ point, dipole correction) then relaxed it for up to 12 steps, towards 0.12 eV/Å. Atoms tagged 0 stayed where the potentials put them, and those tagged 2 moved as one body. The undoped stacks' and crystalline oxides' values were calculated beforehand in the DFT code, with the same PAW files. A threshold shift is the vacuum step of a blank, which is the same stack with a layer of HfO₂, less this stack's.", "check_against_measurements": "This method missed its check: for six elements, differences between mean shifts were 0.32 V off, where 0.25 was allowed and predicting no change gives 0.44. That supports a large change's direction, and not its size. The other quantities are unchecked. No measured shift was compared for Ra.", "limits": "There is no silicon channel, gate metal or fixed charge, and the layer was put at the interface by hand. The potentials have no explicit long-range electrostatics. PET-MAD's energies favour large dipoles more than r²SCAN's do, so it probably exaggerates differences between layers. The slab's free faces can set its gap. The melt's height is fixed by an assumed volume for each oxide, which the added thickness mostly repeats.", "note": "This is one small glass. Its step scatters from glass to glass by 0.6 to 1.2 V, depending on the layer, so only the mean of many is a prediction. A state's shares are as the DFT code divides it among the atoms, and another division would give other shares.", "zero_of_the_shifts": "The blank only adds HfO₂ to HfO₂, which should shift nothing, yet its vacuum step lies 0.26 ± 0.05 V from that of the stack with no layer, for an unknown cause. So the zero of these shifts is unsure by about that much, and those from the blank were mostly more negative than the measured ones.", "threshold_shift_of_all_cells_V": {"mean": -1.057, "standard_error": 0.083, "cells": 127, "mean_from_the_stack_with_no_layer": -0.793}, "r2SCAN": {"vacuum_step_hafnia_less_silica_eV": 0.697, "slab_gap_eV": 2.196, "highest_filled_state_shares": {"O": 0.86, "Si": 0.0, "Hf": 0.0, "Ra": 0.14}, "lowest_empty_state_shares": {"O": 0.61, "Si": 0.36, "Hf": 0.0, "Ra": 0.03}, "threshold_shift_V": -2.603, "largest_force_left_eV_per_angstrom": 0.248, "dopants": {"Ra": {"effective_coordination_number": 4.95, "oxygen_bond_angstrom": 2.749, "share_of_its_oxygens_on_Si": 0.62, "share_of_its_oxygens_on_Hf": 0.46}}, "Si_O_Si_bridges": 41, "oxygens_on_one_Si": 13, "O_O_bonds": 0}, "structure_from_the_learned_potentials": {"cell_angstrom": [10.5, 10.5, 30.0], "elements": "O O O O O Si O Si O O O O Si O Si O Si O Si O O O O Si O Si Si Si O Si O O O Si O Si Si O Si Si O O Si O O Si O Si O O O O O O O Si Si O O O O Si O O O O O O Si O O Si O Hf O O O O Hf Hf O O Hf O O Hf O O Hf O Hf O O O O O Hf O Hf O O O O O O O Hf O O O Hf Hf Hf O O Hf O Hf Hf O O O Hf Hf Hf O O O O O O Hf Hf Hf O O Hf O O O O O O Hf Ra O O Ra O Ra O O Ra O Ra Ra O Ra Ra O", "tags": "0001011101010110011000000001011011100000001011011100110001011111101111011222212112112211212122221211222212212112211212122211112221121112111112121111111111111111", "positions_angstrom": [[1.98, 3.914, 7.885], [7.871, 2.614, 8.003], [5.545, 5.747, 6.507], [5.005, 8.107, 10.254], [4.013, 0.08, 5.927], [7.096, 5.492, 17.457], [5.34, 5.46, 10.272], [2.162, 5.095, 10.989], [9.98, 6.447, 5.125], [9.619, 4.065, 12.65], [4.756, 4.007, 8.274], [5.479, 2.863, 10.684], [0.583, 4.335, 8.614], [7.235, 9.492, 9.778], [4.625, 6.702, 10.981], [0.914, 9.46, 8.864], [7.845, 2.907, 6.388], [5.735, 6.358, 17.317], [2.213, 10.268, 9.363], [8.814, 4.104, 5.867], [8.344, 1.584, 5.552], [6.611, 7.559, 8.184], [1.002, 4.284, 5.471], [5.262, 9.753, 6.543], [1.362, 9.98, 6.351], [8.335, 0.04, 6.075], [10.143, 5.045, 5.966], [0.498, 4.387, 13.561], [5.351, 8.254, 5.919], [7.116, 2.484, 17.462], [1.695, 4.786, 12.488], [2.798, 0.661, 8.178], [0.247, 5.677, 14.478], [7.83, 0.042, 10.896], [4.838, 1.766, 13.2], [9.176, 7.733, 5.764], [5.084, 4.227, 6.705], [10.095, 8.07, 7.06], [2.203, 3.553, 6.297], [0.196, 9.522, 7.416], [6.27, 3.27, 6.137], [4.989, 9.603, 8.13], [5.894, 2.087, 12.067], [9.394, 0.018, 7.33], [8.647, 1.246, 10.136], [4.701, 4.018, 9.877], [2.123, 1.965, 5.992], [6.14, 5.925, 13.526], [0.829, 3.054, 14.392], [7.323, 5.383, 12.43], [6.756, 10.362, 6.414], [8.835, 9.25, 5.146], [5.13, 6.856, 12.501], [8.699, 9.946, 12.078], [10.26, 2.956, 8.787], [2.582, 0.539, 6.579], [6.294, 7.138, 6.637], [2.999, 6.515, 10.964], [7.734, 7.048, 5.956], [8.504, 1.698, 17.217], [7.302, 2.791, 12.607], [8.141, 4.058, 11.99], [8.301, 3.842, 10.38], [5.216, 4.852, 14.217], [2.685, 10.232, 10.807], [10.331, 5.324, 7.568], [3.182, 3.964, 10.448], [0.87, 5.119, 10.009], [8.751, 2.651, 9.344], [7.111, 3.988, 16.774], [3.7, 4.014, 5.889], [5.989, 8.726, 9.106], [3.631, 7.83, 19.175], [1.827, 7.465, 23.347], [5.324, 0.782, 24.875], [0.076, 1.095, 23.049], [5.323, 3.589, 24.813], [7.079, 0.113, 19.168], [8.827, 2.215, 23.342], [5.261, 1.208, 19.507], [6.421, 0.625, 11.527], [1.824, 0.782, 24.87], [3.548, 3.901, 20.72], [7.108, 2.674, 19.117], [5.328, 8.842, 24.821], [5.328, 7.466, 23.352], [3.606, 5.307, 19.144], [8.852, 10.291, 20.958], [3.577, 10.131, 24.446], [1.827, 7.786, 21.132], [0.078, 10.133, 24.445], [1.66, 6.518, 17.393], [3.576, 1.096, 23.055], [8.827, 6.03, 24.872], [5.322, 6.028, 24.875], [7.08, 8.874, 22.87], [1.87, 1.316, 19.253], [0.076, 6.348, 23.053], [8.903, 1.226, 19.486], [5.313, 7.75, 21.192], [1.825, 6.029, 24.868], [3.576, 6.349, 23.052], [1.823, 3.589, 24.808], [7.076, 6.35, 23.06], [3.621, 2.572, 19.187], [3.57, 3.619, 22.858], [0.074, 4.878, 24.437], [3.666, 0.046, 19.06], [0.076, 8.869, 22.867], [8.772, 5.05, 20.983], [0.112, 3.91, 20.776], [3.572, 4.879, 24.439], [5.325, 2.215, 23.346], [8.767, 2.48, 21.148], [0.019, 0.058, 19.064], [7.078, 10.132, 24.451], [5.388, 2.476, 21.145], [1.825, 2.214, 23.339], [7.078, 9.192, 20.774], [1.83, 8.84, 24.816], [8.825, 3.591, 24.811], [0.071, 3.62, 22.854], [1.876, 6.498, 19.399], [5.244, 6.53, 19.55], [0.116, 9.194, 20.765], [5.313, 10.278, 20.974], [7.074, 3.623, 22.86], [7.076, 1.1, 23.061], [8.828, 8.841, 24.824], [1.843, 5.036, 20.922], [5.752, 1.64, 17.241], [7.074, 4.88, 24.444], [7.078, 3.909, 20.814], [3.553, 9.175, 20.71], [8.82, 7.774, 21.22], [8.831, 0.783, 24.872], [8.864, 6.577, 19.582], [1.828, 2.524, 21.127], [0.043, 2.616, 19.209], [0.029, 5.357, 19.263], [1.785, 1.294, 17.249], [3.585, 8.873, 22.865], [10.487, 7.881, 19.213], [8.828, 7.468, 23.352], [6.636, 9.075, 16.66], [8.516, 6.259, 17.326], [1.835, 10.315, 20.787], [9.26, 1.196, 14.273], [7.07, 5.262, 19.111], [9.19, 7.627, 13.44], [5.353, 5.031, 20.961], [9.195, 9.391, 15.304], [0.76, 9.174, 16.911], [6.873, 7.033, 14.426], [4.354, 9.624, 12.886], [3.662, 2.246, 15.688], [7.076, 7.824, 19.262], [3.616, 6.569, 15.656], [0.07, 4.372, 16.878], [4.274, 9.01, 15.317]]}, "structure_after_r2SCAN": {"cell_angstrom": [10.5, 10.5, 30.0], "elements": "O O O O O Si O Si O O O O Si O Si O Si O Si O O O O Si O Si Si Si O Si O O O Si O Si Si O Si Si O O Si O O Si O Si O O O O O O O Si Si O O O O Si O O O O O O Si O O Si O Hf O O O O Hf Hf O O Hf O O Hf O O Hf O Hf O O O O O Hf O Hf O O O O O O O Hf O O O Hf Hf Hf O O Hf O Hf Hf O O O Hf Hf Hf O O O O O O Hf Hf Hf O O Hf O O O O O O Hf Ra O O Ra O Ra O O Ra O Ra Ra O Ra Ra O", "tags": "0001011101010110011000000001011011100000001011011100110001011111101111011222212112112211212122221211222212212112211212122211112221121112111112121111111111111111", "positions_angstrom": [[1.98, 3.914, 7.885], [7.871, 2.614, 8.003], [5.545, 5.747, 6.507], [5.044, 8.159, 10.26], [4.013, 0.08, 5.927], [7.307, 6.072, 17.415], [5.363, 5.51, 10.244], [2.211, 5.144, 10.934], [9.98, 6.447, 5.125], [9.655, 4.111, 12.603], [4.756, 4.007, 8.274], [5.576, 2.888, 10.601], [0.583, 4.335, 8.614], [7.272, 9.551, 9.693], [4.644, 6.75, 10.967], [0.914, 9.46, 8.864], [7.845, 2.907, 6.388], [5.953, 6.952, 17.304], [2.13, 10.368, 9.399], [8.814, 4.104, 5.867], [8.344, 1.584, 5.552], [6.611, 7.559, 8.184], [1.002, 4.284, 5.471], [5.262, 9.753, 6.543], [1.362, 9.98, 6.351], [8.335, 0.04, 6.075], [10.143, 5.045, 5.966], [0.534, 4.507, 13.487], [5.351, 8.254, 5.919], [7.297, 3.072, 17.394], [1.722, 4.859, 12.404], [2.798, 0.661, 8.178], [0.268, 5.807, 14.356], [7.868, 0.051, 10.875], [4.86, 1.864, 13.081], [9.176, 7.733, 5.764], [5.084, 4.227, 6.705], [10.095, 8.07, 7.06], [2.203, 3.553, 6.297], [0.196, 9.522, 7.416], [6.27, 3.27, 6.137], [4.989, 9.603, 8.13], [5.974, 2.118, 11.999], [9.394, 0.018, 7.33], [8.656, 1.282, 10.114], [4.75, 4.052, 9.879], [2.123, 1.965, 5.992], [6.147, 6.022, 13.522], [0.944, 3.218, 14.343], [7.355, 5.47, 12.446], [6.756, 10.362, 6.414], [8.835, 9.25, 5.146], [5.064, 6.878, 12.501], [8.776, 9.92, 11.987], [10.26, 2.956, 8.787], [2.582, 0.539, 6.579], [6.294, 7.138, 6.637], [3.022, 6.568, 10.838], [7.734, 7.048, 5.956], [8.696, 2.313, 17.121], [7.359, 2.842, 12.551], [8.167, 4.153, 11.978], [8.329, 3.923, 10.351], [5.287, 4.91, 14.241], [2.547, 10.428, 10.849], [10.331, 5.324, 7.568], [3.229, 3.989, 10.431], [0.916, 5.154, 9.952], [8.744, 2.689, 9.362], [7.321, 4.581, 16.728], [3.7, 4.014, 5.889], [6.016, 8.752, 9.109], [3.833, 8.405, 19.107], [2.042, 8.087, 23.269], [5.54, 1.404, 24.796], [0.292, 1.718, 22.97], [5.539, 4.211, 24.734], [7.313, 0.676, 19.09], [9.043, 2.837, 23.264], [5.451, 1.799, 19.409], [6.465, 0.637, 11.494], [2.04, 1.404, 24.792], [3.773, 4.496, 20.647], [7.299, 3.246, 19.045], [5.543, 9.464, 24.742], [5.543, 8.088, 23.273], [3.842, 5.889, 19.092], [9.068, 10.889, 20.902], [3.793, 10.753, 24.368], [2.043, 8.374, 21.07], [0.294, 10.755, 24.366], [1.883, 7.007, 17.329], [3.791, 1.719, 22.976], [9.042, 6.652, 24.794], [5.537, 6.651, 24.796], [7.296, 9.496, 22.791], [2.081, 1.906, 19.197], [0.292, 6.971, 22.974], [9.129, 1.796, 19.424], [5.533, 8.357, 21.121], [2.04, 6.651, 24.79], [3.791, 6.971, 22.974], [2.038, 4.211, 24.729], [7.291, 6.972, 22.981], [3.844, 3.16, 19.141], [3.785, 4.241, 22.779], [0.289, 5.5, 24.358], [3.852, 0.63, 18.997], [0.291, 9.491, 22.788], [8.984, 5.65, 20.919], [0.312, 4.507, 20.697], [3.788, 5.501, 24.36], [5.54, 2.837, 23.267], [8.967, 3.075, 21.077], [0.239, 0.631, 19.009], [7.293, 10.754, 24.372], [5.609, 3.07, 21.072], [2.04, 2.836, 23.26], [7.299, 9.788, 20.696], [2.045, 9.462, 24.738], [9.04, 4.213, 24.733], [0.287, 4.242, 22.776], [2.067, 7.059, 19.3], [5.449, 7.114, 19.489], [0.335, 9.774, 20.663], [5.527, 10.876, 20.879], [7.29, 4.245, 22.781], [7.292, 1.722, 22.982], [9.043, 9.463, 24.746], [2.052, 5.618, 20.836], [5.951, 2.214, 17.158], [7.29, 5.502, 24.365], [7.289, 4.497, 20.732], [3.759, 9.762, 20.628], [9.052, 8.367, 21.133], [9.046, 1.405, 24.793], [9.118, 7.148, 19.487], [2.044, 3.122, 21.066], [0.237, 3.184, 19.173], [0.232, 5.897, 19.173], [1.977, 2.026, 17.24], [3.8, 9.495, 22.786], [10.738, 8.436, 19.136], [9.043, 8.09, 23.274], [7.132, 9.563, 16.786], [8.696, 6.872, 17.262], [2.049, 10.896, 20.743], [9.336, 1.529, 14.313], [7.286, 5.832, 19.061], [9.206, 7.856, 13.7], [5.575, 5.634, 20.914], [9.362, 9.802, 15.395], [1.255, 9.731, 16.766], [6.769, 7.219, 14.385], [4.244, 9.762, 12.864], [3.815, 2.711, 15.464], [7.307, 8.412, 19.208], [3.819, 6.972, 15.704], [0.293, 4.648, 16.838], [3.468, 9.477, 15.153]]}, "run_times": ["melt and quench of 2 cells with the learned potential PET-MAD, 64 runs (160 atoms): 1,939 to 7,159 s each on 4 vCPUs (AMD EPYC, Intel Xeon).", "r²SCAN relaxation, 127 runs (160 atoms): 325 to 2,593 s each on 16 vCPUs (AMD EPYC, Intel Xeon).", "HSE06 single point, 4 runs (160 atoms): 514 to 801 s each on 16 vCPUs (AMD EPYC, Intel Xeon)."]}